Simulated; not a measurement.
{"formula": "WPt2Ge3", "space_group": "Pmc2_1", "property": "Bader charges", "method": {"name": "r²SCAN, with Bader's analysis of the density", "program": "our DFT code", "known_error": "In our tests on over 100 crystals, our DFT code's and VASP's mean charges of an element differed by 0.01 e in the median, and by about 0.3 e at most, in perchlorates, where our DFT code's match a calculation with all the electrons."}, "notes": ["Sites are numbered by element in the order of the structure's list, and are given only where an element's atoms differ by 0.05 e or more.", "A Bader charge is not an oxidation state: in a salt it's usually smaller, and in an alloy it also counts how the atoms share the space.", "Our own script averages the atoms' charges, and gives any maximum of the density on a bond between two like atoms of a non-metal or metalloid to those atoms.", "Electrons between the atoms, as in an electride, count as an atom's unless the density has a maximum there.", "The values leave out spin–orbit coupling."], "values": {"mean_charges_e": {"W": 0.61, "Pt": -0.7, "Ge": 0.26}, "charges_of_unlike_sites_e": {"Pt1": -0.79, "Pt2": -0.6, "Ge1": 0.48, "Ge2": 0.0, "Ge3": 0.3}, "mean_basin_volumes_Å3": {"W": 15.5, "Pt": 18.9, "Ge": 14.1}}, "structure": {"cell": {"a": 3.626, "b": 9.376, "c": 5.628}, "sites": [["W", "2a", 0, 0.1046, 0], ["Pt", "2a", 0, 0.2095, 0.4939], ["Pt", "2b", 0.5, 0.4646, 0.4989], ["Ge", "2a", 0, 0.3789, 0.8298], ["Ge", "2b", 0.5, 0.0637, 0.6772], ["Ge", "2b", 0.5, 0.2768, 0.1841]], "relaxed_in": "r²SCAN", "starting_structure": "a calculated one from the Alexandria database"}, "ground_state": {"method": "r²SCAN", "program": "our DFT code", "energy_above_hull_meV_per_atom": 77, "magnetic_order": "none"}, "run_times": {"this_property": ["Our DFT code, r²SCAN single point with Bader charges (12 atoms, 462 k-points): 1.8 min on 4 vCPUs (Intel Xeon)."]}}